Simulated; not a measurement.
{"formula": "HfTi2V", "space_group": "P4/mmm", "property": "orbital make-up of the electronic states", "method": {"name": "r²SCAN, with Löwdin's projections of the states", "program": "our DFT code", "known_error": "In our tests on 61 crystals, our DFT code and VASP agreed within 0.05 eV on a centre and 1 point on a share nine times in ten, but another choice of orbitals often changes a share by 10 to 60% of itself, and typically moves a centre by 0.1 eV, or by 0.3 for an early metal's d and 0.7 for a metal's p."}, "notes": ["Our DFT code projects the states on free atoms' orbitals, made orthogonal by Löwdin's method, and our own script averages over energy, so counts and shares are approximate.", "A shell's centre is the mean energy of the middle 80% of its filled states, over all its element's atoms, and its marks are the means around their 10% and 90% points. Its count includes its share of the bonds, so a formally empty shell has one too.", "Energies are from the Fermi level, and states are counted down to −17 eV. A shell may have gaps between its marks, so its centre is a mean and needn't be a level. Weight in a distant band can pull a mark far out, and the centre too.", "Densities of states are of both spins, and are converged to about 5%, except beside narrow peaks and in dips. Those at the Fermi level are averaged over about 0.1 eV, so beside a steep edge they take in its tail.", "The rest of the states lies in shells that aren't named, such as most elements' outer s, or in no orbital, as between the atoms. Most metals' empty p shells aren't projected on, so their neighbours' counts and shares take in part of that weight.", "These states are calculated without spin–orbit coupling, which would split Hf 5d.", "The remaining notes are on the crystal's structure and ground state.", "r²SCAN can give a metal moments that are too large, or that the real one lacks, and can choose the wrong order."], "structure": {"cell": {"a": 3.179, "c": 7.13}, "sites": [["Hf", "1a", 0, 0, 0], ["Ti", "2h", 0.5, 0.5, 0.2773], ["V", "1b", 0, 0, 0.5]], "relaxed_in": "r²SCAN", "starting_structure": "a calculated one from the Alexandria database"}, "values": {"filled_shells": {"Hf 5d": {"electrons_per_atom": 3.3, "centre_eV": -1.42, "lower_mark_eV": -3.0, "upper_mark_eV": -0.3}, "Ti 3d": {"electrons_per_atom": 2.9, "centre_eV": -1.35, "lower_mark_eV": -2.8, "upper_mark_eV": -0.3}, "V 3d": {"electrons_per_atom": 3.9, "centre_eV": -1.71, "lower_mark_eV": -2.7, "upper_mark_eV": -0.8}}, "states_at_the_fermi_level_per_eV_per_atom": 1.1, "mean_states_per_eV_per_atom_in_ranges_from_the_fermi_level": {"−1.5 to 0 eV": 1.26, "−0.3 to 0 eV": 1.12, "0 to 0.3 eV": 1.23, "0 to 1.5 eV": 1.17}, "shares_at_the_fermi_level_percent": {"Ti 3d": 53, "Hf 5d": 20, "V 3d": 10, "the rest": 17}, "states_at_the_fermi_level_per_eV_per_atom_of_its_element": {"Hf 5d": 0.89, "Ti 3d": 1.17, "V 3d": 0.42}}, "ground_state": {"method": "r²SCAN", "program": "our DFT code", "energy_above_hull_meV_per_atom": 43, "magnetic_order": "antiferromagnetic"}, "notes_on_the_results": {"notes": ["Within 1.5 eV of the Fermi level the density of states, per eV and atom and averaged over about 0.1 eV, is highest (1.58) at +0.50 eV. It stays above half of that from −2.78 to +1.13 eV, which reaches beyond those 1.5 eV. Within 1.5 eV of the Fermi level it is lowest (0.68) at +1.30 eV."]}, "run_times": {"this_property": ["Our DFT code, r²SCAN single point with density of states (8 atoms, 320 k-points, 2,025-point k-mesh for the density of states, spin-polarised): 31 s on 16 vCPUs (Intel Xeon)."]}}